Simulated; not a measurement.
{"formula": "SrPbU2O8", "space_group": "R-3m", "property": "Bader charges", "method": {"name": "r²SCAN, with Bader's analysis of the density", "program": "our DFT code", "known_error": "In our tests on over 100 crystals, our DFT code's and VASP's mean charges of an element differed by 0.01 e in the median, and by about 0.3 e at most, in perchlorates, where our DFT code's match a calculation with all the electrons."}, "notes": ["Sites are numbered by element in the order of the structure's list, and are given only where an element's atoms differ by 0.05 e or more.", "A Bader charge is not an oxidation state: in a salt it's usually smaller, and in an alloy it also counts how the atoms share the space.", "Our own script averages the atoms' charges, and gives any maximum of the density on a bond between two like atoms of a non-metal or metalloid to those atoms.", "The values leave out spin–orbit coupling.", "The remaining notes are on the crystal's structure and ground state.", "Where empty 5f levels set the gap, that in r²SCAN can be far narrower than a hybrid functional's, and we haven't tested it against measurement.", "With spin–orbit coupling a gap in r²SCAN is usually too narrow, so it needn't be nearer the real one than the gap without."], "values": {"mean_charges_e": {"Sr": 1.64, "Pb": 1.51, "U": 2.99, "O": -1.14}, "charges_of_unlike_sites_e": {"O1": -1.14, "O2": -1.12, "O3": -1.17, "O4": -1.13}, "mean_basin_volumes_Å3": {"Sr": 15.7, "Pb": 19.7, "U": 13.9, "O": 12.9}}, "structure": {"cell": {"a": 3.919, "c": 37.612}, "sites": [["Sr", "3a", 0, 0, 0], ["Pb", "3b", 0, 0, 0.5], ["U", "6c", 0, 0, 0.251], ["O", "6c", 0, 0, 0.0692], ["O", "6c", 0, 0, 0.1983], ["O", "6c", 0, 0, 0.3035], ["O", "6c", 0, 0, 0.4287]], "relaxed_in": "r²SCAN", "starting_structure": "a calculated one, made by putting other elements into a structure from the Materials Project or the Crystallography Open Database and relaxing it with the learned potential PET-OMat"}, "ground_state": {"method": "r²SCAN", "program": "our DFT code", "energy_above_hull_meV_per_atom": 9, "magnetic_order": "none"}, "run_times": {"this_property": ["Our DFT code, r²SCAN single point with Bader charges (12 atoms, 256 k-points): 15 s on 4 vCPUs (AMD EPYC)."]}}